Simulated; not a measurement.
{"formula": "PtAu2F6", "space_group": "P2_1/c", "property": "one free layer's structure and bands, and the energy to peel it off the crystal", "method": {"name": "r²SCAN+rVV10, with HSE06 for the gap that is marked so", "program": "dft", "known_error": "In our tests its exfoliation energies lay within the wide scatter of measurements for three crystals and 35% under the one measurement for a fourth, the gaps of 11 monolayers were on average a fifth narrower than tunnelling spectra give on a substrate (which itself narrows them), and the ionisation energies of three dichalcogenides were within 0.15 eV of the usual values on a substrate, so that with the narrow gaps their affinities came out 0.4 to 0.6 eV too large, while wide-gap BN's ionisation energy was 1.5 eV too small. Those tests were all without HSE06."}, "notes": ["Energies are for each Å² that the layer has in the crystal.", "Here k is in the reciprocal vectors of the layer's cell.", "The layer's other figures leave out spin–orbit coupling.", "The shortest contact between the crystal's layers is F–F.", "The layer was relaxed with about 14 Å of vacuum between its images, keeping its symmetry, and wasn't tested for distortions or unstable vibrations.", "The space group and the ground state are the bulk crystal's, as are the sizes of the errors in the later notes, though their warnings about the method hold for the layer too."], "caution": "Some of these results are doubtful; see the notes after them.", "structure": {"free_layer": {"layer_group_in_its_standard_setting": "p2_1/b11", "cell": {"a": 4.837, "b": 12.711, "gamma": 90.0}, "columns": ["element", "x", "y", "height_Å"], "atoms": [["Pt", 0.0, 0.0, 0.0], ["Pt", 0.5, 0.5, 0.0], ["Au", 0.1456, 0.7377, -0.707], ["Au", 0.3544, 0.2377, -0.707], ["Au", 0.6456, 0.7623, 0.707], ["Au", 0.8544, 0.2623, 0.707], ["F", 0.118, 0.8955, -1.327], ["F", 0.382, 0.3955, -1.327], ["F", 0.6304, 0.5993, -1.32], ["F", 0.8696, 0.0993, -1.32], ["F", 0.1553, 0.5802, -0.125], ["F", 0.3447, 0.0802, -0.125], ["F", 0.6553, 0.9198, 0.125], ["F", 0.8447, 0.4198, 0.125], ["F", 0.1304, 0.9007, 1.32], ["F", 0.3696, 0.4007, 1.32], ["F", 0.618, 0.6045, 1.327], ["F", 0.882, 0.1045, 1.327]], "relaxed_in": "r²SCAN+rVV10"}, "bulk_crystal": {"cell": {"a": 5.413, "b": 5.523, "c": 8.653, "beta": 98.77}, "sites": [["Pt", "2a", 0, 0, 0], ["Au", "4e", 0.4569, 0.1961, 0.7503], ["F", "4e", 0.0222, 0.5079, 0.7249], ["F", "4e", 0.2152, 0.2135, 0.5328], ["F", "4e", 0.3064, 0.6943, 0.5302]], "relaxed_in": "r²SCAN+rVV10", "starting_structure": "a calculated one from the Alexandria database"}}, "values": {"exfoliation_energy_meV_per_Å2": null, "layer_band_gap_eV": null, "layer_spacing_in_the_crystal_Å": 3.62, "shortest_contact_between_layers_Å": 2.77}, "ground_state": {"method": "r²SCAN+rVV10", "program": "dft", "energy_above_hull_meV_per_atom": 66, "magnetic_order": "none"}, "notes_on_the_results": {"notes": ["The state of the free layer is in doubt, since its cell was still changing at our limit on its steps. So the relaxed layer's figures are unreliable, and none is given as a value. Its structure is given as its runs left it.", "The layer changes its shape when it's freed, with atoms moving by up to 0.7 Å.", "Where the edges lie is less sure than the gap, since other valleys may come close.", "In HSE06, by the DFT code, at the same positions and without spin–orbit coupling, the layer's gap is 2.40 eV, indirect by 0.15 eV. The crystal's gap in HSE06 is 1.61 eV.", "In the DFT code's r²SCAN+rVV10, the layer's gap is 1.26 eV with spin–orbit coupling and 1.37 eV without.", "The remaining notes are on the crystal's structure and ground state.", "The crystal's relaxation moved far from the starting structure.", "In our tests on compounds of Rh, Ir, Pd, Pt or Au with oxygen or a halogen, so narrow a gap in r²SCAN+rVV10 was typically 45 to 65% narrower than HSE06's, which may itself be too wide."]}, "run_times": {"this_property": ["r²SCAN+rVV10 single point, 7 runs (18 atoms): from 10 s to 15 s (both of those: 180 k-points) on 16 vCPUs (AMD EPYC), summing to 86 s.", "r²SCAN+rVV10 single point, 2 runs (18 atoms, cell with vacuum): 21 s (6 k-points) and 27 s (10 k-points) on 4 vCPUs (AMD EPYC).", "r²SCAN+rVV10 relaxation in a fixed cell, 11 runs (18 atoms, 18 k-points, cell with vacuum): from 11 s (4 steps) to 26 s (6 steps) on 16 vCPUs (AMD EPYC), summing to 3.2 min.", "r²SCAN+rVV10 single point with band energies, 4 runs (18 atoms, 10 k-points, cell with vacuum): from 17 s (bands at 20 k-points) to 24 s (bands at 45 k-points) on 16 vCPUs (AMD EPYC), summing to 78 s.", "HSE06 single point with band energies (18 atoms, 6 k-points, bands at 2 k-points, cell with vacuum): 37 s on 32 vCPUs (AMD EPYC).", "HSE06 single point with band energies (18 atoms, 60 k-points, bands at 4 k-points): 38 s on 16 vCPUs (AMD EPYC).", "r²SCAN+rVV10+SOC single point with band energies, 2 runs (18 atoms, 6 k-points, cell with vacuum): 26 s (with a search for the band edges over many further k-points) and 27 s (bands at 13 k-points) on 16 vCPUs (AMD EPYC).", "Together these used 2.4 vCPU-hours."]}}